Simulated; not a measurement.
{"formula": "Zr2Rh3Si4", "space_group": "Cmce", "property": "relaxed structure and formation energy", "method": {"name": "r²SCAN", "program": "dft", "known_error": "On alloys and other crystals with few anions or none in our tests, it missed measured formation enthalpies by 0.05 eV per atom and volumes by 1.5% on average. Its competing phases and elements may have used any of our builds. Put on one zero, their energies agreed within 0.13 meV per atom in nine of ten, but about one magnetic run in fifty ended in another state."}, "notes": ["A learned potential took the relaxation's first steps, and DFT finished it. No distortion of lower symmetry was looked for, except any that an order of spins or orbitals brings, so the crystal may be unstable against one.", "The hull is built from a list of measured and predicted phases of these elements, in the same method. Most of those were relaxed by a learned potential and then loosely by DFT, which in a few left the potential's cell as it was.", "In our tests the cohesive energies of 22 transition metals missed by 0.4 eV per atom on average, and a compound carries its elements' errors in proportion.", "The states at the Fermi level are averaged over about 0.1 eV.", "A label such as Rh1 counts that element's sites, in the structure's order.", "The formation energy is relative to ω-Zr (lower in r²SCAN than its usual form), fcc Rh and diamond Si.", "Our list of phases has no other structure of this formula, so none was compared."], "values": {"formation_energy_eV_per_atom": -0.997, "energy_above_hull_meV_per_atom": 0, "cohesive_energy_eV_per_atom": 6.15, "band_gap_eV": 0.0, "states_at_fermi_level_per_eV_per_atom": 0.32, "unenhanced_sommerfeld_coefficient_mJ_per_K2_per_mol_of_atoms": 0.74, "density_g_per_cm3": 7.44, "volume_Å3_per_atom": 14.98, "magnetic_order": "none", "dimensions_of_bonding": 3, "is_polar": false, "nearest_neighbours_Å": {"Rh–Si": 2.38, "Zr–Si": 2.83}, "neighbours": {"Zr": "8 Si at 2.83 to 3.29 Å, 7 Rh at 2.96 to 3.35 Å and 3 Zr (1 at 3.16 and 2 at 3.44 Å)", "Rh1": "6 Si (4 at 2.38 and 2 at 2.55 Å) and 6 Zr (2 at 3.12 and 4 at 3.15 Å) [icosahedron]", "Rh2": "5 Si (1 at 2.40, 2 at 2.45 and 2 at 2.46 Å), 2 Rh at 2.72 Å and 4 Zr (2 at 2.96 and 2 at 3.35 Å)", "Si1": "3 Rh (2 at 2.38 and 1 at 2.40 Å), 4 Si (2 at 2.72 and 2 at 2.86 Å) and 4 Zr (2 at 2.83 and 2 at 2.89 Å)", "Si2": "5 Rh (2 at 2.45, 2 at 2.46 and 1 at 2.55 Å), 4 Zr (1 at 2.84, 2 at 2.99 and 1 at 3.29 Å) and 2 Si at 2.86 Å"}, "lowest_mixture_of_other_formulas": [{"formula": "ZrRh2Si2", "space_group": "I4/mmm", "share_of_atoms": 0.648, "formation_energy_eV_per_atom": -1.053, "structure_is_by_analogy": true}, {"formula": "ZrSi", "space_group": "Cmcm", "share_of_atoms": 0.185, "formation_energy_eV_per_atom": -0.98, "structure_is_from": "the Materials Project"}, {"formula": "Rh4Si5", "space_group": "P2_1/m", "share_of_atoms": 0.167, "formation_energy_eV_per_atom": -0.764, "structure_is_from": "the Materials Project"}], "energy_above_that_mixture_meV_per_atom": -6}, "structure": {"cell": {"a": 5.448, "b": 14.267, "c": 6.937}, "sites": [["Zr", "8f", 0, 0.0998, 0.401], ["Rh", "4a", 0, 0, 0], ["Rh", "8e", 0.25, 0.2691, 0.25], ["Si", "8e", 0.25, 0.4373, 0.25], ["Si", "8f", 0, 0.178, 0.0249]], "relaxed_in": "r²SCAN", "before_relaxation": {"source": "a calculated one from the Open Quantum Materials Database", "space_group": "Cmce", "cell": {"a": 5.485, "b": 14.376, "c": 6.976}, "sites": [["Zr", "8f", 0, 0.0995, 0.4012], ["Rh", "4a", 0, 0, 0], ["Rh", "8e", 0.25, 0.2698, 0.25], ["Si", "8e", 0.25, 0.4379, 0.25], ["Si", "8f", 0, 0.178, 0.0263]]}}, "notes_on_the_results": {"notes": ["The relaxed crystal is itself among the listed phases, one from OQMD.", "No lower state came from starting with parallel or opposed spins."]}, "run_times": {"relaxation_and_ground_state": ["The learned potential PET-MAD, first guess at the structure, which DFT may not use (18 atoms): 10 s on 4 vCPUs (Intel Xeon).", "r²SCAN single point, 11 runs: from 11 s (18 atoms, 120 k-points, light settings) to 70 s (18 atoms, 120 k-points, spin-polarised, light settings) on 4 vCPUs, summing to 7.5 min.", "r²SCAN relaxation (18 atoms, 160 k-points, 6 steps): 42 s on 4 vCPUs (Intel Xeon 6975P-C).", "r²SCAN single point with band energies (18 atoms, 160 k-points, bands at 152 k-points): 13 s on 16 vCPUs (AMD EPYC).", "Together these used 37 vCPU-minutes."]}}